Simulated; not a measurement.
{"formula": "SnGe2Se3", "space_group": "P2_1/m", "property": "refractive index and optical absorption", "method": {"name": "r²SCAN+rVV10 by independent particles, moved to HSE06's gap, without excitons, local fields, phonons or spin–orbit coupling", "program": "dft", "known_error": "In our tests on 54 crystals with direct gaps over 1.2 eV, it missed the refractive index measured below the gap by 3% on average, while Abbe numbers were about a quarter too high, and absorption near the edge was often only half the measured."}, "notes": ["Local fields would lower the index and the absorption most for light polarised perpendicular to its layers. In our tests on four layered semiconductors, that index less the one within the layers was 0.2 to 0.6 too high, so a large birefringence may be half the real one, and a small one many times too small or of the wrong sign.", "Coordinates of k are in the reciprocal axes of the conventional cell."], "caution": "The crystal's structure or ground state is in some doubt; see the notes after the results.", "structure": {"cell": {"a": 6, "b": 3.886, "c": 13.131, "beta": 96.93}, "sites": [["Sn", "2e", 0.015, 0.25, 0.2469], ["Ge", "2e", 0.5082, 0.25, 0.9146], ["Ge", "2e", 0.8414, 0.25, 0.5768], ["Se", "2e", 0.0838, 0.25, 0.8946], ["Se", "2e", 0.2548, 0.25, 0.5499], ["Se", "2e", 0.4578, 0.25, 0.2115]], "relaxed_in": "r²SCAN+rVV10", "starting_structure": "a calculated one from the Alexandria database"}, "values": {"refractive_index_at_long_wavelengths": 4.01, "electronic_permittivity": 16.1, "refractive_index_at_589_nm": 4.16, "refractive_index_at_589_nm_by_polarisation": {"along b": 4.92, "at 17° from c": 3.85, "at 24° from a": 4.05}, "birefringence_at_long_wavelengths": 0.965, "birefringence_at_589_nm": 1.067, "abbe_number": null, "onset_of_direct_absorption_at_1_per_μm_eV": 0.57, "onset_above_band_gap_eV": 0.12, "onset_of_direct_absorption_at_10_per_μm_eV": 1.59, "direct_absorption_at_589_nm_per_μm": 42, "efficiency_of_an_ideal_solar_cell_0.5_μm_thick_by_direct_absorption_percent": 11.2}, "ground_state": {"method": "r²SCAN+rVV10", "program": "dft", "energy_above_hull_meV_per_atom": 43, "magnetic_order": "none"}, "notes_on_the_results": {"notes": ["Every transition is moved up by 0.22 eV, which makes the least direct gap 0.52 eV, as in HSE06. The band gap in HSE06 is 0.45 eV, and without phonons nothing is absorbed between the two.", "The transition across r²SCAN+rVV10's least direct gap, at the zone-boundary point k = (0, 0, 0.5), is allowed: its Kane energy 2|p|²/m is 1.73 eV, as a mean over polarisations.", "Some polarisation reaches 1 per μm at 0.52 eV, and at 1.29 eV all of them do, a spread of 0.77 eV. The first polarisation lies nearly perpendicular to the ab plane and the last at 3° from a, 88° apart.", "Up to 8 eV, the mean ε₂, smoothed by 0.1 eV, has peaks of 15 at 2.0 eV and 20 at 3.5 eV.", "Light of 589 nm lies above the direct gap, so the index there is the real part of a complex one, which we haven't tested and which can change fast with the wavelength. The mean index doesn't rise from 656 nm to 486, where it is 4.56 and 4.07, so it has no Abbe number.", "Sunlight (AM1.5G) offers 66.8 mA/cm² above the band gap of 0.45 eV, of which a film 500 nm thick on a mirror, with no reflection at its front, absorbs 61.9 by direct transitions. With only the radiative loss of a perfect absorber with that gap, a film's efficiency would be 11.2%.", "The onsets share the error of HSE06's gap. In our tests on 27 semiconductors to which it gave under 1 eV, HSE06 missed the measured gap by 0.2 eV on average.", "The remaining notes are on the crystal's structure and ground state.", "In r²SCAN+rVV10, a gap as narrow as this crystal's is often half the real one, or less."]}, "run_times": {"this_property": ["HSE06 single point with band energies, 2 runs (12 atoms, 70 k-points): 37 s (bands at 6 k-points) and 43 s (bands at 7 k-points) on 16 vCPUs (AMD EPYC).", "r²SCAN+rVV10 single point with independent-particle optics (12 atoms, 120 k-points, 146 bands, k·p interpolation between the k-points): 29 s on 16 vCPUs (AMD EPYC).", "r²SCAN+rVV10 single point with independent-particle optics (12 atoms, 120 k-points, 1 k-point for the optics, 16 empty bands): 17 s on 16 vCPUs (AMD EPYC).", "Together these used 34 vCPU-minutes."]}}